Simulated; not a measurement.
{"formula": "BiTeCl", "space_group": "P6_3mc", "property": "phonon spectrum", "method": {"name": "harmonic phonons by finite displacements in r²SCAN+rVV10", "program": "The DFT code for the forces and phonopy 4.13 for the interpolation, with our own scripts for the force constants and sums", "known_error": "In our tests of r²SCAN on insulators without moments, the highest optical frequency at Γ, without any longitudinal shift, was typically 1.3% from the measured one (91 crystals) and the entropy at 298 K 1.2% (62), with nine in ten within about 6 and 4%, but one soft polar mode was 30% too low."}, "notes": ["The force constants are from frozen waves at 4 distinct wavevectors, on a superlattice that is at least 8 Å across.", "The LO–TO splitting is from Born charges and ε∞ found by perturbation theory with r²SCAN.", "The sums over the modes are given whether or not the crystal survives to each temperature, and leave out anharmonicity and thermal expansion.", "An instability between the calculated wavevectors could be missed, as could a weak one to a uniform strain.", "The Debye temperature is that of a Debye spectrum with the same mean frequency, and can lie far from the usual one, which rests on the sound waves.", "The dispersion's lines are in the reciprocal axes of the conventional cell, and run from Γ up to the wave that doubles the primitive cell. A point with * is interpolated, which is least sure for the lowest branches, and can make a real mode imaginary. At ζ = 0 the longitudinal modes have their shift for that direction. On a superlattice under 10 Å across, a low mode with * can be off by half or more, as one was in our test of HfVGe.", "The vibrations are calculated without spin–orbit coupling, which can shift them with such heavy atoms.", "The remaining notes are on the crystal's structure and ground state.", "Without spin–orbit coupling, the gap in r²SCAN+rVV10 of a compound of Pb, Bi or Po can be far wider than the real one, as it is in PbTe and Bi₂Te₃.", "With spin–orbit coupling a gap in r²SCAN+rVV10 is usually too narrow, so it needn't be nearer the real one than the gap without."], "caution": "Some of these results are doubtful; see the notes after them.", "values": {"has_imaginary_modes": false, "highest_frequency_cm-1": 196, "optical_frequencies_at_gamma_cm-1": [19, 19, 36, 91, 91, 103, 103, 130, 130, 132, 132, 151, 153, 169, 196], "frequencies_at_zone_boundary_cm-1": {"A": [14, 14, 14, 14, 25, 25, 97, 97, 97, 97, 132, 132, 132, 132, 155, 155, 194, 194], "M": [39, 43, 45, 47, 72, 72, 85, 89, 93, 98, 125, 128, 131, 137, 146, 146, 157, 164], "L": [41, 41, 46, 46, 71, 71, 91, 91, 92, 92, 127, 127, 133, 133, 146, 146, 161, 161]}, "dispersion_cm-1": {"(ζ, 0, 0)": {"ζ = 0": [0, 0, 0, 19, 19, 36, 91, 103, 103, 129, 130, 130, 132, 151, 153, 169, 170, 196], "ζ = 1/8*": [13, 25, 29, 30, 36, 40, 95, 105, 121, 125, 127, 128, 135, 147, 151, 165, 167, 186], "ζ = 1/4*": [27, 33, 40, 41, 61, 63, 102, 110, 114, 115, 120, 122, 142, 142, 145, 156, 162, 169], "ζ = 3/8*": [36, 40, 45, 46, 69, 74, 92, 98, 103, 104, 120, 125, 135, 140, 144, 147, 158, 165], "ζ = 1/2": [39, 43, 45, 47, 72, 72, 85, 89, 93, 98, 125, 128, 131, 137, 146, 146, 157, 164]}, "(ζ, ζ, 0)": {"ζ = 0": [0, 0, 0, 19, 19, 36, 91, 103, 103, 129, 130, 130, 132, 151, 153, 169, 170, 196], "ζ = 1/6*": [30, 34, 46, 48, 61, 66, 107, 109, 111, 114, 116, 122, 139, 141, 144, 152, 162, 163], "ζ = 1/4*": [36, 40, 55, 55, 68, 70, 101, 105, 106, 110, 113, 115, 129, 132, 141, 142, 155, 161], "ζ = 1/3*": [39, 39, 55, 55, 73, 76, 105, 105, 107, 107, 109, 114, 123, 123, 137, 137, 155, 161], "ζ = 1/2": [39, 43, 45, 47, 72, 72, 85, 89, 93, 98, 125, 128, 131, 137, 146, 146, 157, 164]}, "(0, 0, ζ)": {"ζ = 0": [0, 0, 0, 19, 19, 36, 91, 91, 103, 103, 130, 130, 132, 132, 151, 159, 191, 196], "ζ = 1/8*": [4, 4, 7, 19, 19, 35, 92, 92, 103, 103, 131, 131, 132, 132, 151, 158, 192, 196], "ζ = 1/4*": [8, 8, 13, 18, 18, 33, 93, 93, 101, 101, 131, 131, 132, 132, 152, 158, 192, 196], "ζ = 3/8*": [12, 12, 17, 17, 19, 29, 95, 95, 99, 99, 131, 131, 132, 132, 153, 156, 193, 195], "ζ = 1/2": [14, 14, 14, 14, 25, 25, 97, 97, 97, 97, 132, 132, 132, 132, 155, 155, 194, 194]}}, "density_of_states": {"bin_width_cm-1": 10, "percent_of_modes": [0, 1, 3, 8, 8, 5, 5, 4, 0, 6, 11, 9, 8, 8, 11, 5, 6, 1, 1, 0]}, "mean_frequency_cm-1": 102, "mean_frequency_by_element_cm-1": {"Bi": 77, "Te": 103, "Cl": 126}, "debye_temperature_of_the_mean_frequency_K": 196, "widest_gap_cm-1": 9, "branch_groups": [{"branches": 6, "range_cm-1": [0, 76], "kinetic_energy_percent": {"Bi": 66, "Te": 29}}, {"branches": 12, "range_cm-1": [85, 196], "kinetic_energy_percent": {"Cl": 48, "Te": 35, "Bi": 17}}], "zero_point_energy_meV_per_atom": 19.0, "vibrational_free_energy_meV_per_atom": {"50 K": 17, "100 K": 9, "200 K": -21, "298 K": -63, "600 K": -237, "1000 K": -528}, "vibrational_entropy_J_per_K_mol_atoms": {"50 K": 9.0, "100 K": 20.9, "200 K": 36.4, "298 K": 46.0, "600 K": 63.2, "1000 K": 75.9}, "isochoric_heat_capacity_J_per_K_mol_atoms": {"50 K": 13.1, "100 K": 20.5, "200 K": 23.7, "298 K": 24.4, "600 K": 24.8, "1000 K": 24.9}, "isochoric_specific_heat_at_298_K_J_per_g_K": 0.196, "mean_on_site_force_constant_N_per_m": {"Bi": 98, "Te": 92, "Cl": 35}, "rms_displacement_along_one_axis_at_298_K_Å": {"Bi": 0.126, "Te": 0.12, "Cl": 0.141}, "rms_displacement_along_one_axis_at_0_K_Å": {"Bi": 0.038, "Te": 0.041, "Cl": 0.064}, "rms_displacement_by_axis_at_298_K_Å": {"Bi": {"c": 0.158, "perpendicular to c": 0.107}, "Te": {"c": 0.137, "perpendicular to c": 0.11}, "Cl": {"c": 0.143, "perpendicular to c": 0.141}}}, "measured": ["Measured: standard entropy 143.9 J/(mol K), or 47.98 J/(K·mol of atoms) (298 K, from decomposition vapour pressure data).", "Measured: standard entropy 143.9 J/(mol K) (298 K, from decomposition vapour pressure data)."], "structure": {"cell": {"a": 4.257, "c": 12.628}, "sites": [["Bi", "2b", "1/3", "2/3", 0], ["Te", "2b", "1/3", "2/3", 0.3619], ["Cl", "2a", 0, 0, 0.1324]], "relaxed_in": "r²SCAN+rVV10", "starting_structure": "a calculated one from the Materials Project"}, "ground_state": {"method": "r²SCAN+rVV10", "program": "dft", "energy_above_hull_meV_per_atom": 0, "magnetic_order": "none"}, "notes_on_the_results": {"notes": ["The optical frequencies at Γ are without the shift of the longitudinal modes, which takes none above the highest.", "The zone's boundary is listed only where a wave doubles the cell. The softest mode there has 61% of its kinetic energy on Bi and 32% on Te, and moves the atoms mostly perpendicular to c.", "The displacements are rough, since they rest on long waves that slide layers, chains or molecules past one another."]}, "run_times": {"this_property": ["r²SCAN+rVV10 single point (6 atoms, 256 k-points): 15 s on 4 vCPUs (AMD EPYC).", "r²SCAN+rVV10 single point, 22 runs: from 8 s (6 atoms, 256 k-points) to 25 s (12 atoms, 128 k-points) on 16 vCPUs (AMD EPYC), summing to 6.3 min.", "r²SCAN DFPT permittivity and Born charges with their ground state (6 atoms, 147 k-points, further k-points of its own for the field's response): 1.9 min on 4 vCPUs (AMD EPYC).", "phonopy, phonon spectrum and thermal properties from given force constants (6 atoms): 2 s on 4 vCPUs (AMD EPYC).", "phonopy, phonon density of states from given force constants (6 atoms): 1 s on 4 vCPUs (AMD EPYC).", "phonopy, phonon dispersion from given force constants (6 atoms): 2 s on 4 vCPUs (AMD EPYC).", "Together these used 1.8 vCPU-hours."]}}